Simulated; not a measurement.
{"formula": "Al2O3", "space_group": "Pm", "property": "Bader charges", "method": {"name": "r²SCAN, with Bader's analysis of the density", "program": "our DFT code", "known_error": "In our tests on over 100 crystals, our DFT code's and VASP's mean charges of an element differed by 0.01 e in the median, and by about 0.3 e at most, in perchlorates, where our DFT code's match a calculation with all the electrons."}, "notes": ["A Bader charge is not an oxidation state: in a salt it's usually smaller, and in an alloy it also counts how the atoms share the space.", "Our own script averages the atoms' charges, and gives any maximum of the density on a bond between two like atoms of a non-metal or metalloid to those atoms.", "The remaining notes are on the crystal's structure and ground state.", "The gap in r²SCAN is typically 20 to 30% too narrow, by our tests."], "structure": {"cell": {"a": 7.202, "b": 3.043, "c": 7.588, "beta": 90.67}, "sites": [["Al", "1a", 0, 0, 0], ["Al", "1a", 0.0466, 0, 0.442], ["Al", "1a", 0.6201, 0, 0.8973], ["Al", "1a", 0.621, 0, 0.2832], ["Al", "1b", 0.3072, 0.5, 0.1398], ["Al", "1b", 0.8223, 0.5, 0.6509], ["O", "1a", 0.1584, 0, 0.2422], ["O", "1a", 0.4294, 0, 0.0456], ["O", "1a", 0.7755, 0, 0.1], ["O", "1a", 0.7873, 0, 0.4688], ["O", "1a", 0.8751, 0, 0.7879], ["O", "1b", 0.0633, 0.5, 0.5509], ["O", "1b", 0.1165, 0.5, 0.9778], ["O", "1b", 0.4982, 0.5, 0.3134], ["O", "1b", 0.5997, 0.5, 0.7742]], "relaxed_in": "r²SCAN", "starting_structure": "a calculated one from the Materials Project"}, "values": {"mean_charges_e": {"Al": 2.58, "O": -1.72}, "mean_basin_volumes_Å3": {"Al": 3.4, "O": 15.5}}, "ground_state": {"method": "r²SCAN", "program": "our DFT code", "energy_above_hull_meV_per_atom": 114, "magnetic_order": "none"}, "notes_on_the_results": {"notes": ["The basins leave out 4% of the cell, where the density is under 0.001 electrons per bohr³.", "The remaining notes are on the crystal's structure and ground state.", "The crystal's relaxation began in space group Pm with 30 atoms in the primitive cell, and ended within 0.03 Å of a smaller cell in that group.", "The crystal lies 114 meV per atom above another structure of this formula, a measured one (COD 2300448) in space group R-3c."]}, "run_times": {"this_property": ["Our DFT code, r²SCAN single point with Bader charges (15 atoms, 216 k-points): 40 s on 4 vCPUs (Intel Xeon)."]}}